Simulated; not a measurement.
{"formula": "MgNiPtIn", "space_group": "F-43m", "property": "relaxed structure and formation energy", "method": {"name": "r²SCAN", "program": "our DFT code", "known_error": "On alloys and other crystals with few anions or none in our tests, it missed measured formation enthalpies by 0.05 eV per atom and volumes by 1.5% on average. Its competing phases and elements may have used any of our builds. Put on one zero, their energies agreed within 0.13 meV per atom in nine of ten, but about one magnetic run in fifty ended in another state."}, "notes": ["A learned potential took the relaxation's first steps, and DFT finished it. No distortion of lower symmetry was looked for, except any that an order of spins or orbitals brings, so the crystal may be unstable against one.", "The values with spin–orbit coupling rest on a further run, with no atom moved. All the others leave it out. In our tests on six compounds, our DFT code and VASP differed by 0.01 eV per atom on average in the coupling's effect on the formation energy.", "The hull is built from a list of measured and predicted phases of these elements, in the same method. Most of those were relaxed by a learned potential and then loosely by DFT, which in a few left the potential's cell as it was.", "In our tests the cohesive energies of 22 transition metals missed by 0.4 eV per atom on average, and a compound carries its elements' errors in proportion.", "The states at the Fermi level are averaged over about 0.1 eV.", "The formation energy is relative to hcp Mg, ferromagnetic fcc Ni, fcc Pt and tetragonal In.", "Our list of phases has no other structure of this formula, so none was compared."], "values": {"formation_energy_eV_per_atom": -0.469, "energy_above_hull_meV_per_atom": 98, "cohesive_energy_eV_per_atom": 4.08, "band_gap_eV": 0.0, "states_at_fermi_level_per_eV_per_atom": 0.48, "unenhanced_sommerfeld_coefficient_mJ_per_K2_per_mol_of_atoms": 1.14, "density_g_per_cm3": 10.44, "volume_Å3_per_atom": 15.62, "magnetic_order": "none", "formation_energy_with_spin_orbit_eV_per_atom": -0.452, "band_gap_with_spin_orbit_eV": 0.0, "states_at_fermi_level_with_spin_orbit_per_eV_per_atom": 0.5, "dimensions_of_bonding": 3, "is_polar": false, "nearest_neighbours_Å": {"Mg–Ni": 2.73, "Mg–Pt": 2.73, "Ni–In": 2.73}, "neighbours": {"Mg": "4 Ni at 2.73 Å, 4 Pt at 2.73 Å and 6 In at 3.15 Å", "Ni": "4 In at 2.73 Å, 4 Mg at 2.73 Å and 6 Pt at 3.15 Å", "Pt": "4 Mg at 2.73 Å, 4 In at 2.73 Å and 6 Ni at 3.15 Å", "In": "4 Ni at 2.73 Å, 4 Pt at 2.73 Å and 6 Mg at 3.15 Å"}, "lowest_mixture_of_other_formulas": [{"formula": "NiIn", "space_group": "P6/mmm", "share_of_atoms": 0.5, "formation_energy_eV_per_atom": -0.222, "structure_is_from": "the Materials Project"}, {"formula": "MgPt", "space_group": "P4/mmm", "share_of_atoms": 0.5, "formation_energy_eV_per_atom": -0.912, "structure_is_by_analogy": true}], "energy_above_that_mixture_meV_per_atom": 98}, "structure": {"cell": {"a": 6.298}, "sites": [["Mg", "4a", 0, 0, 0], ["Ni", "4c", 0.25, 0.25, 0.25], ["Pt", "4d", 0.75, 0.75, 0.75], ["In", "4b", 0.5, 0.5, 0.5]], "relaxed_in": "r²SCAN", "before_relaxation": {"source": "a calculated one from the Open Quantum Materials Database", "space_group": "F-43m", "cell": {"a": 6.35}, "sites": [["Mg", "4a", 0, 0, 0], ["Ni", "4c", 0.25, 0.25, 0.25], ["Pt", "4d", 0.75, 0.75, 0.75], ["In", "4b", 0.5, 0.5, 0.5]]}}, "notes_on_the_results": {"notes": ["No lower state came from starting with parallel or opposed spins. The first, coarse run had moments, which died in the relaxation."]}, "run_times": {"relaxation_and_ground_state": ["The learned potential PET-OMat, first guess at the structure, which DFT may not use (4 atoms): 8 s on 4 vCPUs (Intel Xeon).", "Our DFT code, r²SCAN single point, 7 runs: from 3 s (4 atoms, 5×5×5 k-mesh, spin-polarised) to 14 s (4 atoms, 8×8×8 k-mesh, spin-polarised, light settings) on 4 vCPUs, summing to 70 s.", "Our DFT code, r²SCAN relaxation, 3 runs (4 atoms, 4 steps): from 7 s to 23 s (both of those: 9×9×9 k-mesh, spin-polarised) on 4 vCPUs, summing to 43 s.", "Our DFT code, r²SCAN single point with band energies (4 atoms, 9×9×9 k-mesh, bands at 132 k-points): 22 s on 4 vCPUs (Intel Xeon).", "Our DFT code, r²SCAN single point with density of states (4 atoms, 13×13×13 k-mesh): 21 s on 4 vCPUs (Intel Xeon).", "Our DFT code, r²SCAN+SOC single point with density of states (4 atoms, 13×13×13 k-mesh): 20 s on 16 vCPUs (Intel Xeon).", "Together these used 16 vCPU-minutes."]}}